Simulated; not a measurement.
{"formula": "La3Ni2Ge4", "space_group": "C2/m", "property": "surface energy and work function", "of": {"face": "(0 0 1)", "termination": "Ge, with La at 0.33 Å beneath it as cut"}, "method": {"name": "r²SCAN on a slab", "program": "dft", "known_error": "In our r²SCAN tests, work functions were 0.2 eV too low on average and up to 0.7 (37 faces of 16 crystals), and five elements' mean surface energies within 21% of measurement; compounds' are untested."}, "notes": ["The slab has no spin, so any moment that Ni would take up at the face is left out.", "The surface stress is rough: in our test on one face of a metal, it went from 0.8 to 1.9 N/m with the mesh and the thickness.", "The cut breaks 16.8 La–Ge (3.24 Å), 8.4 La–Ni (3.17 Å) and 4.2 Ge–Ge (2.61 Å) bonds per nm², for the two new faces together.", "The slab is bare and stoichiometric. A learned potential (PET-OMat) chose its cut and starting positions, from which r²SCAN relaxed it. A reconstruction may have been missed, and no other thickness was tried."], "structure": {"cell": {"a": 11.346, "b": 4.203, "c": 8.426, "beta": 98.75}, "sites": [["La", "2a", 0, 0, 0], ["La", "4i", 0.339, 0, 0.3395], ["Ni", "4i", 0.3938, 0, 0.7202], ["Ge", "4i", 0.0598, 0, 0.3791], ["Ge", "4i", 0.2797, 0, 0.9264]], "relaxed_in": "r²SCAN", "starting_structure": "a calculated one from the Alexandria database", "slab": {"atoms": 18, "thickness_A": 16.7, "surface_cell": {"a": 4.2, "b": 6.05, "gamma": 110.3}}}, "values": {"surface_energy_J_per_m2": 1.08, "work_function_eV": 3.5, "tensile_surface_stress_averaged_over_directions_N_per_m": 1.1, "outer_atoms_move_out_from_slab_middle_A": {"Ge": -0.13}}, "ground_state": {"method": "r²SCAN", "program": "dft", "energy_above_hull_meV_per_atom": 0, "magnetic_order": "none"}, "run_times": {"this_property": ["The learned potential PET-OMat, first guess at the structure, which DFT may not use (9 atoms): 10 s on 4 vCPUs (AMD EPYC).", "The learned potential PET-OMat, screening and relaxations of candidate slabs, 4 runs (at most 112 atoms): from 24 s (1 face) to 2.1 min (15 faces) on 16 vCPUs, summing to 3.6 min.", "r²SCAN relaxation in a fixed cell, 4 runs (cell with vacuum): from 2.5 min (18 atoms, 81 k-points, 5 steps) to 43 min (54 atoms, 25 k-points, 6 steps) on 16 vCPUs, summing to 72 min.", "r²SCAN single point, 8 runs: from 57 s (9 atoms, 1,352 k-points) to 13 min (54 atoms, 49 k-points, cell with vacuum) on 16 vCPUs, summing to 30 min.", "Together these used 28 vCPU-hours.", "These runs were for 4 cuts of its faces together."]}}